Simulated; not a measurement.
{"formula": "CaPdF4", "space_group": "I4/mcm", "property": "Bader charges", "method": {"name": "r²SCAN, with Bader's analysis of the density", "program": "our DFT code", "known_error": "In our tests on over 100 crystals, our DFT code's and VASP's mean charges of an element differed by 0.01 e in the median, and by about 0.3 e at most, in perchlorates, where our DFT code's match a calculation with all the electrons."}, "notes": ["A Bader charge is not an oxidation state: in a salt it's usually smaller, and in an alloy it also counts how the atoms share the space.", "Our own script averages the atoms' charges, and gives any maximum of the density on a bond between two like atoms of a non-metal or metalloid to those atoms.", "The remaining notes are on the crystal's structure and ground state.", "In our tests on compounds of Rh, Ir, Pd, Pt or Au with oxygen or a halogen, the gap in r²SCAN was typically 30 to 50% narrower than HSE06's, which may itself be too wide."], "caution": "The crystal's structure or ground state is in some doubt; see the notes after the results.", "values": {"mean_charges_e": {"Ca": 1.71, "Pd": 1.17, "F": -0.72}, "mean_basin_volumes_Å3": {"Ca": 11.5, "Pd": 16.4, "F": 13.1}}, "structure": {"cell": {"a": 5.529, "c": 10.527}, "sites": [["Ca", "4a", 0, 0, 0.25], ["Pd", "4d", 0, 0.5, 0], ["F", "16l", 0.1766, 0.6766, 0.136]], "relaxed_in": "r²SCAN", "starting_structure": "a calculated one from the Materials Project"}, "ground_state": {"method": "r²SCAN", "program": "our DFT code", "energy_above_hull_meV_per_atom": 8, "magnetic_order": "none"}, "notes_on_the_results": {"notes": ["The remaining notes are on the crystal's structure and ground state.", "Learned potentials relaxed some other structures of this formula and put them higher, and DFT didn't calculate them, so one may still be lower."]}, "run_times": {"this_property": ["Our DFT code, r²SCAN single point with Bader charges (12 atoms, 245 k-points): 5 s on 4 vCPUs (AMD EPYC)."]}}